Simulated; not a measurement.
{"formula": "In4GaI5", "space_group": "I4/m", "property": "electric field gradients and quadrupole couplings", "method": {"name": "r²SCAN+rVV10", "program": "dft", "known_error": "In our tests on 74 crystals, 83 quadrupole couplings of various elements lay typically 10% from the measured ones, and within 25% four times in five, though small ones can be far off."}, "notes": ["The gradients are for atoms at rest. Vzz is the tensor's principal value of largest size. A coupling is the size of eQVzz/h, for the isotope's tabulated quadrupole moment Q (Stone, IAEA, INDC(NDS)-0833, 2021). A site's number counts its element's sites in the structure's order.", "Spin–orbit coupling is left out, which can move the gradients at and beside In and I. In our tests it moved some heavy elements' by next to nothing, and Bi's in Bi₂Se₃ by over half.", "The remaining notes are on the crystal's structure and ground state.", "The gap of a halide in r²SCAN+rVV10 is typically 25 to 35% too narrow, by our tests."], "structure": {"cell": {"a": 10.761, "c": 6.801}, "sites": [["In", "8h", 0.1975, 0.4048, 0], ["Ga", "2a", 0, 0, 0], ["I", "2b", 0, 0, 0.5], ["I", "8h", 0.1032, 0.7157, 0]], "relaxed_in": "r²SCAN+rVV10", "starting_structure": "a calculated one from the Alexandria database"}, "values": {"sites": {"In": {"Vzz_1e21_V_per_m2": 0.68, "asymmetry": 0.64, "isotope": "115In", "quadrupole_coupling_size_MHz": 12.7, "highest_NQR_line_MHz": 2.05}, "Ga": {"Vzz_1e21_V_per_m2": 1.75, "asymmetry": 0.0, "isotope": "69Ga", "quadrupole_coupling_size_MHz": 7.25, "highest_NQR_line_MHz": 3.62}, "I1": {"Vzz_1e21_V_per_m2": -1.23, "asymmetry": 0.0, "Vzz_axis": "along c (towards a neighbouring Ga)", "isotope": "127I", "quadrupole_coupling_size_MHz": 20.4, "highest_NQR_line_MHz": 6.13}, "I2": {"Vzz_1e21_V_per_m2": -0.35, "asymmetry": 0.26, "Vzz_axis": "at right angles to c", "isotope": "127I", "quadrupole_coupling_size_MHz": 5.88, "highest_NQR_line_MHz": 1.74}}}, "ground_state": {"method": "r²SCAN+rVV10", "program": "dft", "energy_above_hull_meV_per_atom": 81, "magnetic_order": "none"}, "notes_on_the_results": {"notes": ["By Löwdin's projections, I1's p orbital along the axis of Vzz holds 1.74 electrons, and the two across it 1.72 each on average; I2's p orbital along the axis of Vzz holds 1.72 electrons, and the two across it 1.72 each on average. These counts move charge from anions to cations, so they compare only between sites with like neighbours, and to about 0.03 electron. In our tests an imbalance of under 0.2 electron followed the gradient poorly.", "The remaining notes are on the crystal's structure and ground state.", "The crystal's relaxation began in space group I4 with 10 atoms in the primitive cell, and ended within 0.03 Å of the higher symmetry of space group I4/m."]}, "run_times": {"this_property": ["r²SCAN+rVV10 single point with electric field gradients (10 atoms, 96 k-points): 40 s on 4 vCPUs (Intel Xeon).", "r²SCAN+rVV10 single point (10 atoms, 96 k-points): 48 s on 4 vCPUs (Intel Xeon).", "Together these used 5.9 vCPU-minutes."]}}